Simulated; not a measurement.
{"formula": "Ag5Cl7", "space_group": "P-1", "property": "Bader charges", "method": {"name": "r²SCAN+rVV10, with Bader's analysis of the density", "program": "our DFT code", "known_error": "In our tests on over 100 crystals, our DFT code's and VASP's mean charges of an element differed by 0.01 e in the median, and by about 0.3 e at most, in perchlorates, where our DFT code's match a calculation with all the electrons."}, "notes": ["Sites are numbered by element in the order of the structure's list, and are given only where an element's atoms differ by 0.05 e or more.", "A Bader charge is not an oxidation state: in a salt it's usually smaller, and in an alloy it also counts how the atoms share the space.", "Our own script averages the atoms' charges, and gives any maximum of the density on a bond between two like atoms of a non-metal or metalloid to those atoms.", "Electrons between the atoms, as in an electride, count as an atom's unless the density has a maximum there."], "caution": "The crystal's structure or ground state is in some doubt; see the notes after the results.", "values": {"mean_charges_e": {"Ag": 0.73, "Cl": -0.52}, "charges_of_unlike_sites_e": {"Ag1": 0.76, "Ag2": 0.69, "Ag3": 0.75}, "mean_basin_volumes_Å3": {"Ag": 18.0, "Cl": 24.1}}, "structure": {"cell": {"a": 3.824, "b": 6.376, "c": 11.447, "alpha": 71.94, "beta": 79.01, "gamma": 80.02}, "sites": [["Ag", "1a", 0, 0, 0], ["Ag", "2i", 0.2095, 0.3782, 0.1785], ["Ag", "2i", 0.3142, 0.231, 0.5764], ["Cl", "1b", 0, 0, 0.5], ["Cl", "2i", 0.1833, 0.9543, 0.7857], ["Cl", "2i", 0.3644, 0.5054, 0.3602], ["Cl", "2i", 0.3474, 0.3205, 0.9431]], "relaxed_in": "r²SCAN+rVV10", "starting_structure": "a calculated one from the Alexandria database"}, "ground_state": {"method": "r²SCAN+rVV10", "program": "our DFT code", "energy_above_hull_meV_per_atom": 5, "magnetic_order": "none"}, "notes_on_the_results": {"notes": ["The remaining notes are on the crystal's structure and ground state.", "The crystal's relaxation moved far from the starting structure.", "By the formula's charges, there are holes on its Ag or its anions, which r²SCAN+rVV10 may spread too far. So the real crystal may have moments or a gap, as most other salts with such holes do in our calculations."]}, "run_times": {"this_property": ["Our DFT code, r²SCAN+rVV10 single point with Bader charges (12 atoms, 416 k-points): 15 s on 16 vCPUs (AMD EPYC)."]}}